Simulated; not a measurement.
{"formula": "Mg6AgAu", "space_group": "P-6m2", "property": "electric field gradients and quadrupole couplings", "method": {"name": "r²SCAN", "program": "dft", "known_error": "These runs use's own PAW data, which differ from the ground state's."}, "notes": ["The gradients are for atoms at rest. Vzz is the tensor's principal value of largest size. A coupling is the size of eQVzz/h, for the isotope's tabulated quadrupole moment Q (Stone, IAEA, INDC(NDS)-0833, 2021). A site's number counts its element's sites in the structure's order.", "Spin–orbit coupling is left out, which can move the gradients at and beside Au. In our tests it moved some heavy elements' by next to nothing, and Bi's in Bi₂Se₃ by over half."], "caution": "Some of these results are doubtful; see the notes after them.", "structure": {"cell": {"a": 6.087, "c": 4.822}, "sites": [["Mg", "3j", 0.4941, 0.5059, 0], ["Mg", "3k", 0.8382, 0.1618, 0.5], ["Ag", "1a", 0, 0, 0], ["Au", "1d", "1/3", "2/3", 0.5]], "relaxed_in": "r²SCAN", "starting_structure": "a calculated one from the Open Quantum Materials Database"}, "values": {"sites": {"Mg1": {"Vzz_1e21_V_per_m2": 0.2, "asymmetry": 0.21, "isotope": "25Mg", "quadrupole_coupling_size_MHz": 0.986, "highest_NQR_line_MHz": 0.293}, "Mg2": {"Vzz_1e21_V_per_m2": 0.21, "asymmetry": 0.29, "isotope": "25Mg", "quadrupole_coupling_size_MHz": 1.02, "highest_NQR_line_MHz": 0.303}, "Ag": {"Vzz_1e21_V_per_m2": -1.08, "asymmetry": 0.0}, "Au": {"Vzz_1e21_V_per_m2": -6.05, "asymmetry": 0.0, "Vzz_axis": "along c", "isotope": "197Au", "quadrupole_coupling_size_MHz": 80.0, "highest_NQR_line_MHz": 40.0}}}, "ground_state": {"method": "r²SCAN", "program": "dft", "energy_above_hull_meV_per_atom": 44, "magnetic_order": "none"}, "notes_on_the_results": {"notes": ["By Löwdin's projections in the DFT code, Au's d orbitals hold 9.82 electrons, and dxy + dx²−y² − (dxz + dyz)/2 − dz² is +0.01, with z along the axis of Vzz. These counts move charge from anions to cations, so they compare only between sites with like neighbours, and to about 0.03 electron. A positive imbalance makes Vzz more positive, but uneven p orbitals, which aren't counted, often outweigh it.", "The gradient at Au is less sure than the known error says. Those of linear gold(I) were 11 to 38% too small, and those of square-planar gold(III) up to 1.9 mm/s off, most of all where the measured one is near zero.", "At Mg1, Mg2 and Ag, a coarser mesh of k-points may change the gradient by up to a quarter, or by 0.04 × 10²¹ V/m² where it is small."]}, "run_times": {"this_property": ["r²SCAN single point with electric field gradients (8 atoms, 3,332 k-points): 73 s on 4 vCPUs (Intel Xeon).", "r²SCAN single point with electric field gradients on a coarser k-mesh as a check (8 atoms, 1,573 k-points): 61 s on 4 vCPUs (Intel Xeon).", "r²SCAN single point (8 atoms, 640 k-points): 21 s on 4 vCPUs (Intel Xeon).", "Together these used 10 vCPU-minutes."]}}